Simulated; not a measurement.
{"formula": "Pd3CuAu2", "space_group": "Cmmm", "property": "plasma frequency and Fermi velocity", "method": {"name": "r²SCAN", "program": "The DFT code and BoltzTraP2 26.3.1", "known_error": "In our tests on 28 metals, its plasma frequencies missed the measured ones by 13% in the median and were mostly too high, most of all in the magnets Fe and FeSn, at 1.7 and 2.6 times the measured."}, "notes": ["BoltzTraP2 interpolated the bands from 3474 irreducible k-points. The sums over the Fermi surface are at 300 K, without spin–orbit coupling. The plasma frequency is Drude's, unscreened. All electrons are taken to have one mean free path λ, which isn't calculated. Correlations that make electrons heavier are left out."], "values": {"plasma_frequency_eV": 6.01, "rms_fermi_velocity_1e5_m_per_s": 6.49, "resistivity_times_mean_free_path_1e-16_ohm_m2": 10.1, "lowest_plasma_frequency_eV": 5.63, "highest_plasma_frequency_eV": 6.19, "resistivity_times_mean_free_path_along_best_axis_1e-16_ohm_m2": 9.07, "resistivity_times_mean_free_path_along_worst_axis_1e-16_ohm_m2": 12.8}, "structure": {"cell": {"a": 3.969, "b": 11.949, "c": 7.712}, "sites": [["Pd", "4k", 0, 0, 0.2412], ["Pd", "8n", 0, 0.3298, 0.2325], ["Cu", "4i", 0, 0.1669, 0], ["Au", "2b", 0.5, 0, 0], ["Au", "2c", 0.5, 0, 0.5], ["Au", "4j", 0, 0.1672, 0.5]], "relaxed_in": "r²SCAN", "starting_structure": "a calculated one from the Alexandria database"}, "ground_state": {"method": "r²SCAN", "program": "dft", "energy_above_hull_meV_per_atom": 22, "magnetic_order": "none"}, "notes_on_the_results": {"notes": ["The plasma frequency is 6.19 eV along a, 6.18 along b and 5.63 along c, with a root mean square of 6.01. On their own k-mesh, these sums have 0.50 states per eV and atom at the Fermi level.", "The resistivity times λ is 9.07 × 10⁻¹⁶ Ω m² along b, 9.20 along a and 12.8 along c, with a harmonic mean of 10.1."]}, "run_times": {"this_property": ["r²SCAN single point with band energies, 14 runs (12 atoms, 240 k-points): from 16 s (bands at 204 k-points) to 32 s (bands at 695 k-points) on 16 vCPUs, summing to 5.5 min.", "BoltzTraP2, band interpolation and Boltzmann transport, 4 runs (12 atoms, 12 bands): from 13 s (204 irreducible k-points) to 27 s (1,326 irreducible k-points) on 4 vCPUs (Intel Xeon), summing to 70 s.", "BoltzTraP2, band interpolation and Boltzmann transport (12 atoms, 12 bands, 3,474 irreducible k-points): 63 s on 32 vCPUs (Intel Xeon).", "Together these used 2.1 vCPU-hours."]}}